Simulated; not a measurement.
{"material": "amorphous Sr₀.₈Hf₀.₂O₁.₂ on GaN", "family": "amorphous insulators on GaN and silicon carbide", "design": {"channel": "GaN", "host": "Sr", "guest": "Hf", "share": 0.2, "nitrogen": 0}, "what": "one cell of amorphous Sr₀.₈Hf₀.₂O₁.₂", "formula": "Hf9Sr36O54", "method": "Quenched from the melt with the learned potential PET-MAD, which also gave the vibrations, and relaxed with its cell in r²SCAN (our DFT code). The gap with vibrations is from one snapshot, so its difference from the gap at rest is noisy. A gap is at Γ. It passes over one filled level for every 20 anions, and up to as many empty ones that are spread over fewer than ten atoms. Our DFT code is version 0.2.0, and VASP is version 6.6.1, in our patched build r10. PET-MAD gives forces in two ways, as the gradient of its energy and by a quicker direct prediction, which needn't agree with it. This cell was quenched with the gradient, and the glasses in the method's own check against measurements with the direct forces. The optical permittivity is from r²SCAN in VASP.", "check_against_measurements": {"summary": "Barriers for holes were compared with 18 photoemission values from three groups, mostly of simple oxides on GaN. A change of insulator within one group's values was 0.63 eV off, against 1.03 eV for predicting no change, but among the metal oxides alone it was hardly better than predicting no change. Barriers for electrons failed the same check (1.6 eV off, no better than no change), and oxynitrides, the interface's own dipole and the other properties are unchecked.", "properties": {"barrier for holes": {"bar": "missed, with an error in a change of 0.63 eV, where 0.5 was allowed and predicting no change gives 1.03", "least_change_taken_as_resolved": "0.65 eV"}}, "failed": {"barrier for electrons": "an error in a change of 1.63 eV, against a bar of 0.50 and 1.60 for predicting no change"}}, "known_limit": "Against 12 measured cases on GaN and SiC, ten of this method's conduction edges were within about 0.8 eV, as often high as low. MgO's was about 3 eV too low, and that of an oxide of Al and Ti 1.5 eV too high. So a change in the barrier for electrons between insulators was no better than predicting none.", "caveats": ["By our own rule, a cell is partly crystallised if its cations' strongest Bragg peak is over half a perfect crystal's. Glassy ones have 0.15 to 0.4 of it, and some lie between.", "The hybrid's gaps of these glasses can miss those of real films by about 2 eV either way. Silica's is 9.9 eV against a measured 8.9 (Afanas'ev and Stesmans, 2000), and MgO's barriers on GaN are 2.3 eV for holes and 0.1 for electrons, against a measured 1.2 and 2.8 (Supardan and colleagues, 2019)."], "quench_ps": 13.8, "partly_crystallised": false, "density_g_cm3": 4.939, "optical_permittivity_zz": 3.191, "gap_ev": {"r2scan": 2.942, "hse06": 3.869, "dielectric_dependent_pbe0": 5.131, "dielectric_dependent_pbe0_with_vibrations": 4.933}, "cations": {"Hf": {"anions_around": 5.111, "median_bond_angstrom": 2.031}, "Sr": {"anions_around": 5.25, "median_bond_angstrom": 2.507}}, "largest_force_left_ev_angstrom": 0.048, "structure_from_learned_potential": {"lattice_angstrom": [[12.364, 0.0, 0.0], [0.0, 12.364, 0.0], [0.0, 0.0, 12.364]], "sites_fractional": [["Hf", 0.0887, 0.6137, 0.5585], ["Hf", 0.3117, 0.8517, 0.2246], ["Hf", 0.7377, 0.3007, 0.6094], ["Sr", 0.0402, 0.6966, 0.8497], ["Sr", 0.31, 0.423, 0.5175], ["O", 0.0557, 0.8881, 0.8909], ["O", 0.7757, 0.1651, 0.6994], ["Sr", 0.3977, 0.3948, 0.262], ["O", 0.8665, 0.7302, 0.7524], ["O", 0.3052, 0.384, 0.9445], ["O", 0.389, 0.2324, 0.6829], ["O", 0.7849, 0.6002, 0.5642], ["O", 0.4412, 0.8229, 0.8278], ["Sr", 0.7029, 0.4274, 0.904], ["O", 0.4378, 0.8035, 0.3259], ["O", 0.7082, 0.9002, 0.5852], ["O", 0.605, 0.0529, 0.0651], ["O", 0.5956, 0.369, 0.5882], ["Sr", 0.7009, 0.1452, 0.9138], ["O", 0.6568, 0.8383, 0.1541], ["Sr", 0.4114, 0.0065, 0.7387], ["O", 0.8327, 0.3032, 0.9775], ["Hf", 0.7269, 0.2308, 0.3518], ["O", 0.1902, 0.888, 0.1147], ["Sr", 0.2035, 0.1556, 0.3118], ["O", 0.8219, 0.3194, 0.4754], ["Sr", 0.9509, 0.1283, 0.5699], ["Sr", 0.8665, 0.7974, 0.5593], ["O", 0.8429, 0.03, 0.0314], ["O", 0.3377, 0.2381, 0.1188], ["Sr", 0.5507, 0.8745, 0.4615], ["O", 0.3314, 0.5042, 0.6881], ["O", 0.0125, 0.5458, 0.6857], ["Sr", 0.341, 0.6881, 0.449], ["O", 0.8659, 0.8965, 0.2197], ["Sr", 0.9547, 0.3243, 0.8237], ["Sr", 0.4876, 0.2131, 0.5072], ["Sr", 0.2231, 0.1765, 0.5928], ["O", 0.5818, 0.282, 0.313], ["O", 0.5199, 0.0312, 0.5722], ["Sr", 0.9097, 0.2047, 0.1203], ["O", 0.916, 0.723, 0.0127], ["O", 0.6945, 0.5974, 0.7976], ["Sr", 0.1331, 0.9071, 0.5169], ["Sr", 0.9353, 0.4862, 0.059], ["Sr", 0.5962, 0.5591, 0.495], ["Sr", 0.5479, 0.8804, 0.9874], ["O", 0.4996, 0.7243, 0.5722], ["Sr", 0.3453, 0.6937, 0.7173], ["O", 0.4251, 0.5221, 0.4056], ["O", 0.7105, 0.8115, 0.9061], ["Sr", 0.2312, 0.0708, 0.0772], ["O", 0.6933, 0.5875, 0.3196], ["O", 0.4925, 0.5083, 0.1395], ["O", 0.1608, 0.5209, 0.4545], ["O", 0.2285, 0.6468, 0.8816], ["O", 0.3864, 0.769, 0.0996], ["Sr", 0.4761, 0.3868, 0.7425], ["Sr", 0.1218, 0.6051, 0.2805], ["Sr", 0.2689, 0.8352, 0.9413], ["O", 0.7345, 0.5776, 0.0491], ["O", 0.6855, 0.1634, 0.5069], ["O", 0.5756, 0.2904, 0.8819], ["O", 0.2128, 0.7764, 0.3261], ["O", 0.2442, 0.9917, 0.646], ["Hf", 0.2016, 0.3419, 0.0682], ["Sr", 0.8637, 0.5065, 0.3964], ["Sr", 0.5404, 0.6845, 0.2129], ["Sr", 0.4062, 0.2194, 0.9265], ["O", 0.8123, 0.3191, 0.2498], ["O", 0.3389, 0.013, 0.2394], ["O", 0.9663, 0.9482, 0.6389], ["Sr", 0.9984, 0.8875, 0.079], ["O", 0.2246, 0.467, 0.1627], ["O", 0.1923, 0.7256, 0.5965], ["O", 0.0815, 0.3878, 0.968], ["O", 0.3219, 0.2576, 0.4158], ["O", 0.9895, 0.6816, 0.4602], ["Sr", 0.6675, 0.4473, 0.187], ["Hf", 0.6668, 0.0441, 0.6352], ["Hf", 0.7861, 0.673, 0.9295], ["Sr", 0.868, 0.9179, 0.8222], ["O", 0.1024, 0.0935, 0.4564], ["O", 0.0627, 0.2085, 0.7098], ["O", 0.1088, 0.2166, 0.1333], ["O", 0.2997, 0.0467, 0.9039], ["O", 0.9468, 0.5652, 0.2321], ["O", 0.7232, 0.0921, 0.2696], ["Sr", 0.6159, 0.7776, 0.7326], ["Hf", 0.7438, 0.9755, 0.153], ["O", 0.8048, 0.4016, 0.7171], ["Hf", 0.8378, 0.5674, 0.7112], ["Sr", 0.8154, 0.709, 0.2056], ["Sr", 0.1254, 0.0331, 0.7879], ["Sr", 0.1907, 0.4646, 0.8115], ["Sr", 0.3486, 0.5696, 0.0303], ["Sr", 0.4981, 0.1275, 0.2031], ["O", 0.8913, 0.5438, 0.8763], ["O", 0.6232, 0.0087, 0.7836]]}, "structure_after_r2scan": {"lattice_angstrom": [[12.577, 0.033, -0.076], [0.033, 12.246, -0.083], [-0.076, -0.083, 12.279]], "sites_fractional": [["Hf", 0.0897, 0.6236, 0.5556], ["Hf", 0.3128, 0.8563, 0.2234], ["Hf", 0.7395, 0.2975, 0.6101], ["Sr", 0.0386, 0.6945, 0.8568], ["Sr", 0.2967, 0.4313, 0.5111], ["O", 0.0531, 0.8885, 0.896], ["O", 0.7709, 0.1657, 0.7063], ["Sr", 0.3982, 0.3976, 0.2623], ["O", 0.864, 0.7318, 0.7609], ["O", 0.2975, 0.3848, 0.9441], ["O", 0.3942, 0.2196, 0.6915], ["O", 0.7982, 0.598, 0.5578], ["O", 0.443, 0.8177, 0.8293], ["Sr", 0.7072, 0.4256, 0.8965], ["O", 0.4408, 0.814, 0.3245], ["O", 0.713, 0.904, 0.594], ["O", 0.6076, 0.052, 0.0731], ["O", 0.6, 0.3686, 0.5915], ["Sr", 0.693, 0.1456, 0.9211], ["O", 0.6565, 0.8391, 0.1636], ["Sr", 0.4099, 0.9995, 0.7333], ["O", 0.8301, 0.3013, 0.9832], ["Hf", 0.7255, 0.2312, 0.3531], ["O", 0.1894, 0.8844, 0.1144], ["Sr", 0.2011, 0.1625, 0.3103], ["O", 0.8252, 0.3106, 0.4776], ["Sr", 0.9547, 0.1277, 0.5656], ["Sr", 0.8704, 0.8019, 0.5682], ["O", 0.8407, 0.0259, 0.0303], ["O", 0.3277, 0.2377, 0.1153], ["Sr", 0.5672, 0.8737, 0.4548], ["O", 0.3304, 0.493, 0.6897], ["O", 0.0142, 0.5628, 0.685], ["Sr", 0.3524, 0.7009, 0.4509], ["O", 0.8663, 0.8931, 0.2213], ["Sr", 0.9533, 0.3139, 0.8295], ["Sr", 0.4869, 0.2124, 0.5077], ["Sr", 0.2266, 0.1725, 0.5938], ["O", 0.5788, 0.2743, 0.3105], ["O", 0.5214, 0.0266, 0.5682], ["Sr", 0.9023, 0.203, 0.1315], ["O", 0.9148, 0.7195, 0.0162], ["O", 0.6984, 0.5967, 0.7917], ["Sr", 0.1343, 0.8996, 0.4997], ["Sr", 0.9317, 0.484, 0.0596], ["Sr", 0.6007, 0.5568, 0.4934], ["Sr", 0.5472, 0.8787, 0.9915], ["O", 0.5121, 0.7252, 0.5685], ["Sr", 0.3498, 0.6838, 0.721], ["O", 0.4217, 0.5255, 0.4096], ["O", 0.7102, 0.8127, 0.9129], ["Sr", 0.2193, 0.0707, 0.0705], ["O", 0.6903, 0.5824, 0.3154], ["O", 0.4879, 0.5105, 0.1411], ["O", 0.1374, 0.5158, 0.4499], ["O", 0.2286, 0.6468, 0.8783], ["O", 0.3874, 0.7717, 0.0985], ["Sr", 0.4772, 0.3834, 0.7413], ["Sr", 0.1203, 0.6131, 0.2794], ["Sr", 0.2714, 0.8354, 0.9406], ["O", 0.734, 0.5742, 0.0439], ["O", 0.6821, 0.1624, 0.5071], ["O", 0.5695, 0.2953, 0.8924], ["O", 0.2193, 0.7831, 0.3288], ["O", 0.2456, 0.9847, 0.6366], ["Hf", 0.1976, 0.3445, 0.0678], ["Sr", 0.8622, 0.4925, 0.3877], ["Sr", 0.5395, 0.6871, 0.2135], ["Sr", 0.3959, 0.2189, 0.9148], ["O", 0.8048, 0.3298, 0.2564], ["O", 0.3316, 0.0192, 0.2338], ["O", 0.9722, 0.9515, 0.6456], ["Sr", 0.9989, 0.8843, 0.0846], ["O", 0.2251, 0.4706, 0.1641], ["O", 0.2094, 0.7162, 0.592], ["O", 0.079, 0.3913, 0.9662], ["O", 0.3216, 0.2606, 0.4199], ["O", 0.0106, 0.7214, 0.4653], ["Sr", 0.6615, 0.4433, 0.1761], ["Hf", 0.6624, 0.0464, 0.6403], ["Hf", 0.7872, 0.6729, 0.927], ["Sr", 0.8672, 0.9217, 0.8326], ["O", 0.1036, 0.0944, 0.4535], ["O", 0.0664, 0.205, 0.7097], ["O", 0.1018, 0.2219, 0.1333], ["O", 0.2986, 0.0407, 0.9015], ["O", 0.9475, 0.5665, 0.2348], ["O", 0.7524, 0.0987, 0.2664], ["Sr", 0.6167, 0.7802, 0.7343], ["Hf", 0.7469, 0.9739, 0.1538], ["O", 0.8136, 0.3995, 0.714], ["Hf", 0.8432, 0.567, 0.7093], ["Sr", 0.8124, 0.7057, 0.2051], ["Sr", 0.1208, 0.0194, 0.7744], ["Sr", 0.1856, 0.4628, 0.8084], ["Sr", 0.3461, 0.5696, 0.0298], ["Sr", 0.4843, 0.1308, 0.1953], ["O", 0.8923, 0.54, 0.8747], ["O", 0.6152, 0.0104, 0.7869]]}, "run_times": ["r²SCAN and HSE06 on the channel's crystal in our DFT code (4 atoms): 11 s on 16 vCPUs (Intel Xeon).", "melt and quench of the insulator on the channel with PET-MAD, 10 runs (287 atoms): 746 to 2,207 s each on 16 vCPUs (AMD EPYC, Intel Xeon).", "r²SCAN relaxation of the stack in our DFT code, 10 runs (377 atoms): 591 to 1,157 s each on 16 vCPUs (AMD EPYC, Intel Xeon).", "melt, quench and vibrations of the glass with PET-MAD, on its energy's gradient, 6 runs (99 atoms): 3,194 to 3,495 s each on 4 vCPUs (AMD EPYC).", "r²SCAN relaxation of the glass in our DFT code, 6 runs (99 atoms): 120 to 532 s each on 16 vCPUs (AMD EPYC).", "levels of the glass in our DFT code, once with HSE06 and twice with dielectric-dependent PBE0, 6 runs (99 atoms): 328 to 472 s each on 16 vCPUs (AMD EPYC)."]}